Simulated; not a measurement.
{"property": "adsorption energy", "adsorbate": "O3", "adsorbate_name": "ozone", "adsorbate_formula": "O3", "surface": "graphite(0001)", "series": ["Adsorption of oxidants on graphite(0001), changing the oxidant", "Adsorption of O3 on layered materials, changing the material"], "definition": "The energy of the slab with one adsorbate, less those of the relaxed clean slab and the free adsorbate, so that a negative one means binding. It has no zero-point, thermal or spin–orbit term.", "method": "Plane-wave PAW DFT, with a dipole correction and Gaussian smearing of 0.2 eV, extrapolated to none. r²SCAN+rVV10 relaxed the slabs at a cutoff of 570 eV with a shifted 3×3 mesh. rev-vdW-DF2 and RPBE-D3 are self-consistent single points on those structures, at 510 eV. D3 is the dftd3 library's, with zero damping for RPBE. The free adsorbate is in a box, at Γ with 0.01 eV of smearing. The DFT code's cutoffs are the middle of a smooth edge, and its single points have its search for lower electronic states. The slab's runs have no spin.", "slab": "The slab was cut from the bulk crystal, with 3 sheets. The lowest 2 are held. Its cell has 150 C, and one adsorbate on one side, which is 0.77 per nm².", "search": "The learned potential PET-MAD with D3 and another learned potential proposed poses from 208 starts and 24 further moves. DFT took a few steps in 5 trials, and went on to relax 3. The search was for the whole molecule, and didn't look for its reactions, whose products may lie much lower. Starts were put in contact, so a barrier may lie between the gas and a structure here.", "known_errors": "Against 9 measured energies of hydrocarbons, N₂ and CO on graphite or graphene, r²SCAN+rVV10 passed our check. It missed them by 0.01 eV on average (3% of their mean), and changes between like cases by 0.02 eV (7%). The other methods' errors in the energies were 6% in rev-vdW-DF2 and 6% in RPBE-D3. In 76 adsorptions of molecules on silicon and, less often, its oxide and nitride, mostly weak ones, the mean differences from our values corrected to CCSD(T) were 8% (0.05 eV) for r²SCAN+rVV10, 10% for rev-vdW-DF2, 12% for ωB97M-V, 15% for RPBE-D3 and 17% for HSE06-D3. In 70 random cases, two searches that were at least as thorough as this one differed by over 0.05 eV in five (by up to 1.2 eV, or about 50%), and in a sixth only one of them found a minimum with the molecule whole. So a lower structure is missed in a few per cent or more. In 25 cases, 1.3 to 2 times the area moved the energy by 0.02 eV on average (1%), and 0.19 at most. In 27 cases on nine crystalline faces, a slab half as thick again moved it by 0.01 eV on average (1%) and 0.08 at most, but on rutile TiO₂(110) the thickness moved it by up to 0.3 eV (12%).", "adsorption_energy_eV": {"r²SCAN+rVV10": -0.43, "rev-vdW-DF2": -0.43, "RPBE-D3": -0.37}, "agreement": "The 3 functionals agree on the sign. They span 0.06 eV, or 14% of r²SCAN+rVV10's value.", "in_r²SCAN+rVV10": {"geometry": {"about": "A bond here is a distance within 0.4 Å of the sum of two covalent radii, or 0.3 Å with H.", "binding": "No atom of it is within bonding distance of the surface, and it has no ordinary hydrogen bond.", "pair_that_comes_nearest_to_a_bond_ang": {"adsorbate O to surface C": 3.0}, "height_of_its_lowest_O_over_the_outermost_C_ang": 2.85, "its_most_changed_bonds_free_and_adsorbed_ang": {"O–O": [[1.257, 1.281], [1.257, 1.281]]}, "largest_move_in_the_slab_but_for_H_ang": {"C": 0.09}, "shortest_distance_to_its_periodic_images_ang": 10.12}, "parts_of_the_energy_eV": {"straining_the_slab": 0.0, "straining_the_adsorbate": 0.03, "joining_the_two_in_those_shapes": -0.46}, "rVV10's_term_within_the_whole_eV": -0.14, "bader_charges_e": {"net_on_the_adsorbate's_atoms": -0.27}, "dipole_of_the_free_adsorbate_debye": 0.65, "work_function_clean_and_covered_eV": [4.29, 5.24], "vibrations": {"about": "Harmonic and unscaled. The slab is fixed. Modes against the surface are rough, and those under 100 cm⁻¹ aren't listed.", "free_per_cm": [1244, 1152, 749], "adsorbed_per_cm": [1127, 1067, 709, 109], "change_of_zero_point_energy_on_adsorption_eV": 0.0}, "structure": {"about": "In Å, from the slab's nearest atom, with z along the outward normal.", "cell_ang": [[12.274, 0.0, 0.0], [-6.137, 10.629, 0.0], [0.0, 0.0, 24.0]], "adsorbate": ["O -2.20 -1.39 2.89", "O -1.12 -0.84 3.31", "O -0.84 0.33 2.86"], "nearest_atoms_of_the_slab": ["C 0.00 0.00 0.00", "C -1.23 -0.71 0.00", "C -1.23 -2.12 0.00", "C 0.00 1.42 0.00", "C -2.45 0.00 0.00", "C -2.45 -2.83 0.01", "C -3.68 -0.71 0.00", "C -3.68 -2.12 0.01", "C -1.23 2.12 0.01", "C -2.45 1.42 0.00", "C 1.23 -0.71 0.01"]}}, "orbital_levels_from_the_vacuum_eV": {"about": "An empty level within 1.2 eV of the vacuum is left out.", "r²SCAN+rVV10": {"free_adsorbate": {"highest_filled": -8.2, "lowest_empty": -6.0}}}, "runs_below": "They are those on the slab with its adsorbate, and any that ran out of memory. The references' had like inputs, and are left out with their warnings. The first steps were stopped after six on purpose, which the DFT code can call a failure.", "run_times": ["relaxations with a learned potential, and not DFT (153 atoms): 19 s on one shared H100.", "search for poses with the learned potential PET-MAD-S 1.6.0 and D3 (153 atoms): 1,520 s on 16 vCPUs (Intel Xeon).", "r²SCAN+rVV10 first steps from several poses in the DFT code, 2 runs (153 atoms): 235 to 1,856 s each on 8 vCPUs (AMD EPYC, Intel Xeon).", "r²SCAN+rVV10 relaxation, 4 runs (153 atoms): 1,671 to 6,024 s each on 8 vCPUs (AMD EPYC, Intel Xeon).", "r²SCAN+rVV10 forces at displaced structures, for vibrations, in the DFT code (153 atoms): 2,933 s on 8 vCPUs (Intel Xeon).", "r²SCAN+rVV10 single point (153 atoms): 196 s on 8 vCPUs (AMD EPYC).", "rev-vdW-DF2 and RPBE single points (153 atoms): 136 s on 8 vCPUs (Intel Xeon)."]}